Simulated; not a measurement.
{"film": "hydrogenated amorphous silicon carbide (SiC:H) with 42% H", "gas": "CO₂", "method": "Plane-wave PAW DFT in VASP 6.6.1, at Γ, in fixed periodic cells with one neutral molecule or atom of the gas. The learned potential PET-MAD-S 1.6, with D3, proposed the sites and paths, and chose the optimiser's steps. Any structure here was then relaxed on r²SCAN+rVV10's own forces, with a cutoff of 400 eV and VASP's standard PAW datasets for most non-metals. Those settings also gave the vibrations, and leave multiple bonds such as N₂'s about 1% too long. Energies are single points at those structures, with more accurate datasets and a cutoff of 600 eV, in r²SCAN+rVV10, rev-vdW-DF2, PBE0-D3(BJ) and r²SCAN. The last lacks long-range dispersion, and any of them may prefer another site or path than the first's. Spin is assumed to be absent. Energies have no zero-point or thermal term, unless they say so.", "cells": "The film is modelled by 5 periodic cells, with no surface, which were chosen from 12 for a low energy and a wide gap. Each was built from chosen groups, with no dangling bond, by Wooten, Winer and Weaire's bond switching on our own rough springs, at a chosen 1.95 g/cm³, so its chemistry is assumed, and a deposited film has more defects. The learned potential PET-MAD-S 1.6 then relaxed each, with or without a brief anneal, and kept whichever of 70 or more local disturbances lowered it, and r²SCAN+rVV10 relaxed it to zero stress. This case tried 5 of them, with their atoms relaxed again in VASP.", "check_against_measurements": "This case has no verdict of its own. r²SCAN+rVV10's medians, with zero-point energy, were compared with measurements by marks that were set beforehand. For He, Ne, H₂, O₂, Ar and N₂ in plain, melt-quenched amorphous SiO₂ they're 0.07 eV from silica glass's heats of solution on average, and five bind too strongly. That passes the mark of 0.1 eV, but is 64% of their mean size, so it shows little more than that they're small. SiO₂ of ordinary density that was built by bond switching does the same.", "known_errors": "These are in r²SCAN+rVV10, with percentages of the values' mean size. A case's cells scatter by 0.12 eV (33%) on average, as a standard deviation, so a median of five is itself rough. In cells of 22 films, nearly all of light elements, eight k-points, relaxing at the final settings, or single points in a second code (our DFT code) each moved the value by at most 0.006 eV (under 2%) on average, as did eight copies of the cell with one molecule, in the learned potential. A harder search from another seed found a site more than 0.05 eV lower in 1 of 30 cells, by 0.38 eV (57% of that one).", "film_alone": {"atoms_in_a_cell": {"Si": 40, "C": 44, "H": 60}, "density_g_per_cm3": 1.96, "median_gap_at_Γ_eV": {"r²SCAN+rVV10": 3.07, "rev-vdW-DF2": 2.79, "PBE0-D3(BJ)": 4.47, "r²SCAN": 3.1}}, "definitions": "A cell's energy of solution is that of moving one molecule or atom from the vacuum to the lowest site found in that cell, and is negative where it binds. The gas has to stay whole, with no new covalent bond, though it may bind to a metal's ion, and H₂O, NH₃, HF and H₂ to any cation. The potential relaxed it from dozens of starts in each cell, and r²SCAN+rVV10 from the lowest few of those. A real film also has rare sites that cells so small lack, which could hold the first of a gas more tightly. The gas's vibrations are harmonic, with the film held. One whose force constant is negative or under 0.05 eV/Å² is listed as soft, and is raised to that wherever it's used. The film's strain energy is that of its atoms as they stand, with the gas taken away, minus the relaxed film's. Two of the film's atoms count as bonded up to 0.33 Å beyond their covalent radii's sum, but not a metal to a metal, Si or Ge, nor two cations that only share an edge. A bond is listed as broken or made only if their distance also changes by more than 0.5 Å.", "cells_with_a_value": 5, "doubts": ["Some of these results are doubtful; see the notes after them."], "free_gas_in_r²SCAN+rVV10": {"bonds_Å": [1.168, 1.168], "wavenumbers_per_cm": [650, 650, 1350, 2420]}, "median_energy_of_solution_eV": {"r²SCAN+rVV10": -0.23, "rev-vdW-DF2": -0.1, "PBE0-D3(BJ)": -0.17, "r²SCAN": 0.13}, "methods_with_dispersion_agree": {"on_the_sign": true, "spread_eV": 0.13, "as_a_percent_of_r²SCAN+rVV10's": 57}, "r²SCAN+rVV10's_median_with_the_gas's_zero-point_energy_eV": -0.2, "by_cell": {"cell 1": {"energy_above_the_free_gas_eV": {"r²SCAN+rVV10": 0.12, "rev-vdW-DF2": 0.27, "PBE0-D3(BJ)": 0.13, "r²SCAN": 0.48}, "r²SCAN+rVV10": {"zero-point_energy_above_the_free_gas's_eV": 0.04, "gas's_wavenumbers_per_cm": [100, 120, 150, 170, 180, 560, 620, 1350, 2400], "gas's_bonds_Å": [1.166, 1.17], "nearest_contacts_Å": "O···H 2.11, C···H 2.25, C···H 2.34, O···H 2.36, O···H 2.38, O···H 2.41", "gas's_Bader_charge": -0.07, "from_its_centre_to_the_untouched_film's_nearest_atom_Å": 2.15, "film's_largest_move_Å": "H 0.40", "film's_strain_energy_eV": 0.15, "film's_bonds_changed": "none", "gas's_atoms_from_its_centre_Å": "C 0.00 0.00 -0.01; O 0.33 -1.09 -0.25; O -0.33 1.09 0.26", "film's_atoms_within_4_Å_of_that_centre": "H 1.42 0.87 -1.52; H -2.23 -0.54 0.44; H 1.04 -1.42 1.71; H -0.68 0.80 2.60; H 1.28 1.59 1.99; H -0.73 2.30 -1.72; H 1.10 -1.22 -2.54; H 2.98 0.49 0.55; H -1.32 -0.84 2.64; H -1.36 -2.34 -1.60; H -1.96 0.63 -2.41; H 1.57 2.78 -0.09; Si -3.09 -0.76 -0.75; H -2.55 2.08 0.25; H 3.19 -0.55 -0.86; C -0.82 -0.08 3.24; Si 1.45 1.82 -2.66; C 1.52 -1.92 2.57; H -1.30 3.30 0.08; C -2.97 0.65 -1.99; C -0.24 2.58 -2.65; C -2.46 -2.29 -1.66; H 0.54 -3.64 0.71; H -3.07 1.63 -1.52; H -3.33 0.64 1.71; C 3.55 0.29 1.47; C -2.38 3.15 0.12; Si 2.60 1.40 2.65; Si 2.38 -0.72 -3.11"}}, "cell 2": {"energy_above_the_free_gas_eV": {"r²SCAN+rVV10": 0.45, "rev-vdW-DF2": 0.65, "PBE0-D3(BJ)": 0.48, "r²SCAN": 0.83}, "r²SCAN+rVV10": {"zero-point_energy_above_the_free_gas's_eV": 0.04, "gas's_wavenumbers_per_cm": [90, 140, 170, 190, 250, 570, 610, 1360, 2410], "gas's_bonds_Å": [1.165, 1.168], "nearest_contacts_Å": "C···H 2.09, O···H 2.23, O···H 2.25, O···H 2.34, O···H 2.39, O···H 2.48", "gas's_Bader_charge": -0.07, "from_its_centre_to_the_untouched_film's_nearest_atom_Å": 1.94, "film's_largest_move_Å": "H 0.32", "film's_strain_energy_eV": 0.21, "film's_bonds_changed": "none", "gas's_atoms_from_its_centre_Å": "C 0.02 0.00 0.01; O -0.18 -1.05 0.47; O 0.17 1.05 -0.47", "film's_atoms_within_4_Å_of_that_centre": "H -2.02 0.09 -0.46; H -1.08 -1.39 -1.72; H 2.36 -0.10 -0.93; H 1.30 0.68 2.08; H 1.37 -2.13 -0.72; H 1.56 -1.04 1.89; H 0.32 -0.79 -2.62; C 2.06 -0.08 1.91; H 0.16 1.90 2.18; C -0.75 -1.03 -2.69; C -2.99 -0.35 -0.25; Si 3.08 0.04 0.37; H -1.33 -1.39 2.48; H -1.93 2.19 -1.79; H -0.83 3.34 -0.21; H -0.37 2.31 -2.54; H -0.77 0.18 3.42; Si -2.94 -2.01 0.69; C 0.65 2.87 2.13; C -1.93 -2.28 2.25; C -1.42 2.12 -2.76; H 1.64 3.01 -1.64; Si 0.42 3.78 0.44; Si 2.77 -2.59 -0.65; H 1.53 1.21 -3.32; H -1.20 -3.06 2.01; H -2.35 1.63 2.62; Si -1.63 0.41 -3.52; H -0.82 -1.88 -3.39; H -2.06 -3.08 -1.45; H 1.19 -2.88 2.49"}}, "cell 3": {"energy_above_the_free_gas_eV": {"r²SCAN+rVV10": -0.38, "rev-vdW-DF2": -0.28, "PBE0-D3(BJ)": -0.32, "r²SCAN": -0.04}, "r²SCAN+rVV10": {"zero-point_energy_above_the_free_gas's_eV": 0.03, "gas's_wavenumbers_per_cm": [60, 80, 100, 120, 140, 610, 620, 1350, 2400], "gas's_bonds_Å": [1.168, 1.169], "nearest_contacts_Å": "O···H 2.32, O···H 2.35, O···H 2.43, O···H 2.44, C···H 2.50, O···H 2.57", "gas's_Bader_charge": -0.05, "from_its_centre_to_the_untouched_film's_nearest_atom_Å": 2.49, "film's_largest_move_Å": "H 0.41", "film's_strain_energy_eV": 0.04, "film's_bonds_changed": "none", "gas's_atoms_from_its_centre_Å": "C 0.00 -0.01 0.00; O -1.00 0.26 0.55; O 1.00 -0.25 -0.55", "film's_atoms_within_4_Å_of_that_centre": "H -0.82 -2.37 0.08; H 1.13 2.15 -0.87; H -1.54 -1.83 -1.54; H -1.24 2.12 -1.46; H 0.61 2.79 0.65; H 1.02 -1.65 2.22; H 1.32 -2.50 -1.04; H -1.60 -0.43 -2.63; H -1.01 0.72 2.85; H -3.18 0.41 -0.54; C 0.92 3.10 -0.37; H 2.78 0.13 1.91; C -2.02 -1.42 -2.44; H 3.19 1.03 -0.96; H -1.55 -2.25 2.20; H 0.84 -1.16 -3.22; H 0.87 2.30 -2.76; Si -0.85 3.51 -1.05; H 2.06 2.55 2.01; H -1.93 3.18 1.12; H 2.89 -2.61 0.45; Si -0.97 -3.84 0.28"}}, "cell 4": {"energy_above_the_free_gas_eV": {"r²SCAN+rVV10": -0.44, "rev-vdW-DF2": -0.4, "PBE0-D3(BJ)": -0.4, "r²SCAN": -0.11}, "r²SCAN+rVV10": {"zero-point_energy_above_the_free_gas's_eV": 0.02, "gas's_wavenumbers_per_cm": [40, 60, 70, 90, 90, 630, 640, 1350, 2400], "gas's_bonds_Å": [1.168, 1.17], "nearest_contacts_Å": "O···H 2.44, O···H 2.46, O···H 2.64, O···H 2.64, O···H 2.66, O···H 2.72", "gas's_Bader_charge": -0.03, "from_its_centre_to_the_untouched_film's_nearest_atom_Å": 2.87, "film's_largest_move_Å": "H 0.19", "film's_strain_energy_eV": 0.01, "film's_bonds_changed": "none", "gas's_atoms_from_its_centre_Å": "C 0.00 0.00 0.00; O 0.74 -0.14 -0.89; O -0.74 0.14 0.89", "film's_atoms_within_4_Å_of_that_centre": "H -1.81 -2.23 -0.24; H -1.14 -1.29 -2.38; H -1.77 2.34 0.50; H -0.60 -2.32 1.85; H 2.18 -1.85 1.06; H 1.52 2.63 -0.77; H 3.10 -0.75 -0.82; H 0.47 2.32 -2.30; H 0.54 0.57 3.26; H 3.09 0.47 1.33; H -2.07 1.11 -2.61; H 0.44 0.99 -3.42; H 0.15 -3.55 -0.52; H -3.00 0.85 2.08; C 0.07 -2.77 2.60; H 1.34 3.04 1.88; H 3.10 1.67 -1.54; H 2.23 0.02 -3.19; H 0.31 -0.72 -3.84; C -1.86 3.43 0.47; C 0.24 2.07 -3.34; C -2.40 -3.11 -0.52; C -1.86 -1.86 -2.97; H 0.13 -2.04 3.41"}}, "cell 5": {"energy_above_the_free_gas_eV": {"r²SCAN+rVV10": -0.23, "rev-vdW-DF2": -0.1, "PBE0-D3(BJ)": -0.17, "r²SCAN": 0.13}, "r²SCAN+rVV10": {"zero-point_energy_above_the_free_gas's_eV": 0.03, "gas's_wavenumbers_per_cm": [30, 90, 100, 170, 190, 590, 630, 1350, 2400], "gas's_bonds_Å": [1.168, 1.17], "nearest_contacts_Å": "O···H 2.35, C···H 2.36, O···H 2.40, O···H 2.47, O···H 2.51, O···H 2.57", "gas's_Bader_charge": -0.06, "from_its_centre_to_the_untouched_film's_nearest_atom_Å": 2.25, "film's_largest_move_Å": "H 0.12", "film's_strain_energy_eV": 0.06, "film's_bonds_changed": "none", "gas's_atoms_from_its_centre_Å": "C -0.01 0.00 0.00; O -0.21 0.09 1.15; O 0.22 -0.09 -1.14", "film's_atoms_within_4_Å_of_that_centre": "H 2.15 0.08 0.95; H -0.98 -2.16 0.84; H -2.53 0.28 0.20; H -1.82 1.74 -0.56; H 2.53 -0.16 -0.76; C -2.59 0.96 -0.65; H 1.35 2.59 0.15; C 2.97 -0.13 0.24; H -2.54 -0.59 2.00; H 0.98 1.52 2.77; C -1.59 -3.03 0.55; H 0.99 3.11 -1.50; H 0.41 2.99 2.01; Si -2.77 0.26 -2.37; C 1.66 3.27 -0.65; C -2.17 -1.51 -2.66; Si -2.42 -2.76 -1.21; H 3.03 0.63 -2.36; H -1.14 3.56 -1.11; H 0.13 -0.51 -3.88; H 2.61 -2.45 1.61; H 2.07 -0.49 3.32; H 1.56 -3.62 -0.22; Si -0.47 -1.81 -3.49; H -1.15 1.75 -3.41"}}}, "notes_on_the_results": {"doubts": ["The gas broke up or bonded to the film in 54 of the learned potential's 1090 relaxations to a site. Those runs are left out. Many starts force it into tight places, so that share isn't a likelihood. Such a reaction could hold it more tightly, or carry it through in another form."]}, "run_times": ["r²SCAN+rVV10 relaxation and vibrations of the free gas, in VASP (3 atoms): 608 s on 16 vCPUs (Intel Xeon).", "single points in r²SCAN+rVV10, then rev-vdW-DF2, then r²SCAN, then PBE0-D3(BJ), in VASP, 16 runs (3 to 147 atoms): 222 to 1,571 s each on 16 vCPUs (AMD EPYC, Intel Xeon).", "r²SCAN+rVV10 relaxation of the film alone, in VASP, 9 runs (144 atoms): 176 to 470 s each on 16 vCPUs (AMD EPYC, Intel Xeon).", "the search for sites and paths with the learned potential PET-MAD-S 1.6, 5 runs (147 atoms): 3,010 to 7,782 s each on 16 vCPUs (AMD EPYC, Intel Xeon).", "r²SCAN+rVV10 relaxation of the gas at a site, in VASP, 13 runs (147 atoms): 188 to 1,643 s each on 16 vCPUs (AMD EPYC, Intel Xeon).", "r²SCAN+rVV10 search for the saddle at a top, in VASP, 20 runs (147 atoms): 283 to 2,191 s each on 16 vCPUs (AMD EPYC, Intel Xeon).", "r²SCAN+rVV10 relaxations from both sides of the highest top, in VASP, 5 runs (147 atoms): 736 to 1,991 s each on 16 vCPUs (AMD EPYC, Intel Xeon).", "single points in r²SCAN+rVV10, in VASP, 10 runs (144 atoms): 156 to 343 s each on 16 vCPUs (AMD EPYC, Intel Xeon).", "r²SCAN+rVV10 vibrations of the gas in the held film, in VASP, 10 runs (147 atoms): 887 to 1,427 s each on 16 vCPUs (AMD EPYC, Intel Xeon)."]}